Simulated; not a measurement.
{"series": "Al(N(CH3)2)(CH3)* → Al(N(CH3)2)* + CH3*, on the clean faces of conductors", "what_changes": "the face", "about": "These values are gathered from the members' own records, and the series may have further members that aren't given here. A pair of members is compared in the methods that have both. The methods disagree on it if two put it in opposite orders, each by more than any stated margin, and it's otherwise too close to tell if one is within that margin. Signs are counted likewise. A percentage is null where the mean size is within the margin. Agreement between methods doesn't show that they're right.", "quantities": [{"quantity": "the reaction's energy, in eV", "methods_and_checks": ["Plane-wave PAW DFT. rev-vdW-DF2 made the structures and vibrations, from starts that learned potentials proposed, and r²SCAN+rVV10, optB88-vdW and RPBE are single points on those structures. optB88-vdW is close kin to rev-vdW-DF2, so their agreement shows little, and RPBE has no dispersion, so it binds large fragments too weakly. A star marks what is adsorbed. Each fragment is alone in its cell on a clean face, where a film that grows is crowded and rough. Energies are electronic, with no zero-point energy unless they say so. Against 9 binding energies of H, O and small molecules on Ru, Rh and Ir, derived from measurements, the mean absolute error was 0.33 eV (29% of the mean size) in rev-vdW-DF2, 0.49 (43%) in r²SCAN+rVV10, 0.33 (29%) in optB88-vdW and 0.29 (25%) in RPBE. In rev-vdW-DF2, all of them were too strong. RPBE's error is mostly that of NH₃ and two alkanes, which it binds too weakly or not at all. In rev-vdW-DF2, 7 differences between them of over 0.2 eV (0.61 on average) were 25% off, and 100% had the right sign. So rev-vdW-DF2 missed our pass mark (0.2 eV and 25%, with differences under 50% off and 85% right in sign). Trends between faces are barely tested. No measured case had a halogen, a precursor or a large ligand, or was on Mo or a compound. In all 26 whole reactions that were checked against tabulated enthalpies (of metal halides, carbonyls and RuO₄), all four methods put the way from the gaseous precursor to the film too far uphill, by a mean 1.6 to 1.9 eV a molecule (47% to 57% of the mean size). Their spread doesn't show this error, and how it's shared among the steps is unknown."], "members": [{"member": "Al₃Sc(111)", "rev-vdW-DF2": 0.64, "r²SCAN+rVV10": 0.54, "optB88-vdW": 0.69, "RPBE": 0.38}, {"member": "Al₃Ta(110)", "rev-vdW-DF2": 0.83, "r²SCAN+rVV10": 1.01, "optB88-vdW": 0.82, "RPBE": 0.78}, {"member": "Al₃Ti(110)", "rev-vdW-DF2": 0.95, "r²SCAN+rVV10": 1.08, "optB88-vdW": 0.97, "RPBE": 0.91}, {"member": "D0₂₃-ZrAl₃(110)", "rev-vdW-DF2": 0.66, "r²SCAN+rVV10": 0.68, "optB88-vdW": 0.67, "RPBE": 0.57}, {"member": "Mo(110)", "rev-vdW-DF2": -0.2, "r²SCAN+rVV10": -0.22, "optB88-vdW": -0.09, "RPBE": 0.14}, {"member": "Mo(111)", "rev-vdW-DF2": -0.06, "r²SCAN+rVV10": -0.08, "optB88-vdW": -0.04, "RPBE": -0.04}, {"member": "Mo(321)", "rev-vdW-DF2": -0.71, "r²SCAN+rVV10": -0.81, "optB88-vdW": -0.66, "RPBE": -0.72}, {"member": "W(110)", "rev-vdW-DF2": -0.16, "r²SCAN+rVV10": -0.28, "optB88-vdW": -0.02, "RPBE": 0.16}, {"member": "γ-TiAl(110)", "rev-vdW-DF2": 0.86, "r²SCAN+rVV10": 0.97, "optB88-vdW": 0.86, "RPBE": 0.79}], "agreement": {"margin": 0.05, "all methods but RPBE": {"on_each_member's_sign": {"agree": 7, "disagree": 0, "too_close_to_tell": 2}, "on_each_pair's_order": {"agree": 31, "disagree": 1, "too_close_to_tell": 4}}, "all methods": {"on_each_member's_sign": {"agree": 6, "disagree": 2, "too_close_to_tell": 1}, "on_each_pair's_order": {"agree": 31, "disagree": 3, "too_close_to_tell": 2}}, "r²SCAN+rVV10 against rev-vdW-DF2": {"on_each_member's_sign": {"agree": 9, "disagree": 0}, "on_each_pair's_order": {"agree": 33, "disagree": 0, "too_close_to_tell": 3}, "mean_difference": 0.00889, "mean_absolute_difference_as_percent_of_the_mean_size": 15.8, "mean_absolute_difference_in_changes_between_members_as_percent_of_their_mean_size": 18.8}, "optB88-vdW against rev-vdW-DF2": {"on_each_member's_sign": {"agree": 7, "disagree": 0, "too_close_to_tell": 2}, "on_each_pair's_order": {"agree": 31, "disagree": 0, "too_close_to_tell": 5}, "mean_difference": 0.0433, "mean_absolute_difference_as_percent_of_the_mean_size": 8.1, "mean_absolute_difference_in_changes_between_members_as_percent_of_their_mean_size": 8.3}, "RPBE against rev-vdW-DF2": {"on_each_member's_sign": {"agree": 6, "disagree": 2, "too_close_to_tell": 1}, "on_each_pair's_order": {"agree": 31, "disagree": 2, "too_close_to_tell": 3}, "mean_difference": 0.0178, "mean_absolute_difference_as_percent_of_the_mean_size": 23.7, "mean_absolute_difference_in_changes_between_members_as_percent_of_their_mean_size": 30.8}}}, {"quantity": "the barrier, as the rise from the reactants to the highest of them, the top and the products, in eV", "methods_and_checks": ["Plane-wave PAW DFT. rev-vdW-DF2 made the structures and vibrations, from starts that learned potentials proposed, and r²SCAN+rVV10, optB88-vdW and RPBE are single points on those structures. optB88-vdW is close kin to rev-vdW-DF2, so their agreement shows little, and RPBE has no dispersion, so it binds large fragments too weakly. A star marks what is adsorbed. Each fragment is alone in its cell on a clean face, where a film that grows is crowded and rough. Energies are electronic, with no zero-point energy unless they say so. Against 15 barriers of small molecules on Ru, Rh, Ir and NiAl, derived from measurements (three are those of functionals that match molecular beams, one of them RPBE), the mean absolute error was 0.41 eV (46% of the mean size) in rev-vdW-DF2, 0.50 (55%) in r²SCAN+rVV10, 0.35 (39%) in optB88-vdW and 0.16 (18%) in RPBE. On average rev-vdW-DF2 put the 7 from the gas 0.56 eV (77%) too low, the 5 splittings on the surface 0.29 eV (31%) too low and the 3 recombinations 0.28 eV (22%) too high. In rev-vdW-DF2, 29 differences between them of over 0.2 eV (0.87 on average) were 58% off, and 86% had the right sign. So rev-vdW-DF2 missed our pass mark (0.2 eV and 25%, with differences under 50% off and 85% right in sign). RPBE met it. Trends between faces are barely tested. No measured case had a halogen, a precursor or a large ligand, or was on Mo or a silicide. In all 26 whole reactions that were checked against tabulated enthalpies (of metal halides, carbonyls and RuO₄), all four methods put the way from the gaseous precursor to the film too far uphill, by a mean 1.6 to 1.9 eV a molecule (47% to 57% of the mean size). Their spread doesn't show this error, and how it's shared among the steps is unknown."], "members": [{"member": "Al₃Sc(111)", "rev-vdW-DF2": 1.34, "r²SCAN+rVV10": 1.33, "optB88-vdW": 1.37, "RPBE": 1.19}, {"member": "Al₃Ta(110)", "rev-vdW-DF2": 1.05, "r²SCAN+rVV10": 1.16, "optB88-vdW": 1.09, "RPBE": 1.1}, {"member": "Al₃Ti(110)", "r²SCAN+rVV10": 1.23, "optB88-vdW": 1.23, "RPBE": 1.22}, {"member": "D0₂₃-ZrAl₃(110)", "rev-vdW-DF2": 0.79, "r²SCAN+rVV10": 0.83, "optB88-vdW": 0.81, "RPBE": 0.77}, {"member": "Mo(110)", "rev-vdW-DF2": 0.54, "r²SCAN+rVV10": 0.55, "optB88-vdW": 0.59, "RPBE": 0.85}, {"member": "Mo(111)", "rev-vdW-DF2": 0.41, "r²SCAN+rVV10": 0.49, "optB88-vdW": 0.37, "RPBE": 0.33}, {"member": "Mo(321)", "rev-vdW-DF2": 0.12, "r²SCAN+rVV10": 0.11, "optB88-vdW": 0.18, "RPBE": 0.26}, {"member": "W(110)", "rev-vdW-DF2": 0.58, "r²SCAN+rVV10": 0.58, "optB88-vdW": 0.64, "RPBE": 0.89}, {"member": "γ-TiAl(110)", "note": "On the lowest proposed path DFT couldn't converge this step's saddle, so the barrier is only an estimate, which may be too high or too low.", "rev-vdW-DF2": 0.9, "r²SCAN+rVV10": 1.04, "optB88-vdW": 0.9, "RPBE": 0.89}]}]}